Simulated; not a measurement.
{"formula": "Hf3Cr2Ga6", "space_group": "Pmmn", "property": "magnetic ground state among collinear orders", "method": {"name": "r²SCAN", "program": "dft", "known_error": "On metals of V to Ni other than oxides and halides in our tests, it told rightly whether a magnet has a net moment or is an antiferromagnet in 82 of 96, made strong magnets' net moments 14% too large on average, and gave moments to 13 of 22 that have no magnetic order. Its competing phases and elements may have used one too. Put on one zero, their energies agreed within 0.13 meV per atom in nine of ten, but about one magnetic run in fifty ended in another state."}, "notes": ["The moments are spins alone, and a site's is that within a sphere whose radius is about 0.4 of its atom's shortest bond.", "The values with spin–orbit coupling rest on a further run, with no atom moved and the spins started along c. All the others leave it out.", "r²SCAN can give a metal moments that are too large, or that the real one lacks, and can choose the wrong order."], "caution": "Some of these results are doubtful; see the notes after them.", "structure": {"origin_choice": 2, "cell": {"a": 5.373, "b": 8.762, "c": 7.786}, "sites": [["Hf", "2a", 0.25, 0.25, 0.2341], ["Hf", "4e", 0.25, 0.5319, 0.6417], ["Cr", "4c", 0, 0, 0], ["Ga", "2a", 0.25, 0.25, 0.8726], ["Ga", "2b", 0.25, 0.75, 0.9167], ["Ga", "4e", 0.25, 0.558, 0.2728], ["Ga", "4f", 0.0092, 0.25, 0.551]], "relaxed_in": "r²SCAN", "starting_structure": "a calculated one from the Materials Project"}, "values": {"magnetic_order": "antiferromagnetic", "kind_of_order_is_decided_in_this_method": true, "net_moment_μB_per_formula_unit": 0.0, "site_moments_μB": {"Cr": [2.97, -2.97]}, "with_spin_orbit": {"sizes_of_spin_moments_μB": {"Cr": 2.96}}, "without_it_on_the_same_k_points": {"sizes_of_spin_moments_μB": {"Cr": 2.97}}, "list_of_orders": [{"order": "the ground state's order (spins opposed in all of the Cr–Cr pairs at 2.69 Å, none at 4.38 Å and none at 7.79 Å)", "energy_meV_per_magnetic_atom": -280}, {"order": "spins opposed in all of the Cr–Cr pairs at 2.69 Å, none at 4.38 Å and all at 7.79 Å", "energy_meV_per_magnetic_atom": -251}, {"order": "spins opposed in all of the Cr–Cr pairs at 2.69 Å, all at 4.38 Å and none at 7.79 Å", "energy_meV_per_magnetic_atom": -159}, {"order": "spins opposed in half of the Cr–Cr pairs at 2.69 Å, half at 4.38 Å and none at 7.79 Å", "energy_meV_per_magnetic_atom": -99}, {"order": "parallel spins", "energy_meV_per_magnetic_atom": 0}]}, "ground_state": {"method": "r²SCAN", "program": "dft", "energy_above_hull_meV_per_atom": 0}, "notes_on_the_results": {"notes": ["By their coarse meshes of k-points, the list's energies can be several meV off.", "Spins are opposed in all of the Cr–Cr pairs at 2.69 Å. The spins form alternating (100) layers, 2.7 Å apart.", "This is the lowest state found from 34 collinear starts. The list's distances and energies, per Cr, are from rougher runs with fewer k-points, on one structure close to the final one. With the two compared states relaxed and with the full k-points, this state lies 241 meV per Cr below parallel spins. The list leaves out further states, from −52 up."]}}